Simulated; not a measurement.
{"material": "HfO2 with Y on 6.25% of the cation sites and compensating vacancies on 1.56% of the O sites, as a (001) film at -2% biaxial strain", "wanted": "its permittivity, stiffness and piezoelectric constants", "series": ["Fluorite oxides with 2 Y on cation sites and 1 anion vacancy, in a cell of 32 formula units, as a (001) film at -2% strain: the host changes", "HfO2 with 2 X on cation sites and 1 anion vacancy, in a cell of 32 formula units, as a (001) film at -2% strain: the element X changes", "HfO2 with 2 Y on cation sites and 1 anion vacancy, in a cell of 32 formula units, as a (001) film: the strain changes", "HfO2 with 2n Y on cation sites and n anion vacancies, in a cell of 32 formula units, as a (001) film at -2% strain: the number n changes"], "method": "Plane-wave PAW DFT in our DFT code, at 0 K, in a neutral periodic cell of 32 formula units, Hf30Y2O63, with a smooth cutoff centred at 570 eV (510 in HSE06). Structures were searched with the learned potential PET-MAD, and relaxed on the forces of r²SCAN+rVV10. The cations are in one fixed quasi-random arrangement. Vacancies and guest anions are on the lowest sites that a search of each stress-free phase found. The search for the tetragonal phase leans against forms in which Hf and Zr lose their eighth bond, so such a form can lie lower. The film is a bulk cell with no surfaces, whose plane is held at this strain from the same composition's stress-free polar phase (positive is tensile). It can stretch and shear out of that plane. The other phases are clamped to that plane, each in the lowest of the orientations that fit it best. One that wasn't found may last in an orientation that fits less well. Values in r²SCAN, PBEsol and LDA are each relaxed again in that functional, on its own lattice. Gaps are between the last filled and the first empty level on four k-points that include Γ, after a search for lower electronic states, and HSE06's are on the r²SCAN+rVV10 structures. Optical permittivities and Born charges are by perturbation theory, on k-points that our DFT code refines. The ions' harmonic response, the stiffness and the Berry phases are by finite differences on the k-point (¼, ¼, ¼).", "definitions": "Permittivities are relative and at fixed strain, stiffnesses are at fixed field, and piezoelectric constants are the proper ones. All are those of one domain, with no part from moving walls, hopping defects or a change of phase. Axes 1, 2 and 3 are x, y and z, which lie along or near each cell's a, b and c. In the polar phase a is the long axis, and c points along the polarisation as counted from the fluorite structure. The tetragonal phase has a cell like the fluorite's, and its fourfold axis is that of its largest shift, which is usually a. d33f is along the normal of the film, with the plane across it clamped. A mean is a third of the trace. Stiffnesses are the slopes of the stress in the strained state, and C13 is that of σ3. The effective polar frequency is that at which one vibration with all the Born charges' strength would give the ions' part of the permittivity. The shifts are means along axis 3, for a field or a strain along it, and linearity is tested only there. Coordinations are Hoppe's effective ones.", "known_errors": ["Mean errors of r²SCAN+rVV10 against measurements at room temperature, with marks that were set beforehand: monoclinic and polar fluorites' static permittivity, 17% on 4 values (mark 25%); bulk yttria-stabilised zirconia's static permittivity, 21% on 4 values (mark 20%) and 44% on 1 change with doping, which misses; doped tetragonal and cubic films' static permittivity, 41% on 6 values (mark 25%), which misses; yttria-stabilised zirconia's optical permittivity, 9% on 1 value (mark 10%).", "For HfO2 and its alloys alone, the sizes were off by these amounts: static permittivity −31 to +145% (8 values).", "For ZrO2 and its alloys alone, the sizes were off by these amounts: static permittivity −11 to +27% (6 values); optical permittivity +9% (1 value).", "Laboratories differ by up to about half on these permittivities. Stiffnesses, piezoelectric constants, strained films and uncompensated vacancies weren't checked against measurements.", "Against denser k-meshes, in one or two doped cells, the semilocal permittivities, stiffnesses and e33 moved by 0.2% at most, and the shears' e by under 2%, but the one k-point splits tetragonal HfO2's two equal principal values by up to 6%.", "In 16 polar cells VASP, along our DFT code's patterns of shifts, differed on average by 2.9% in the ions' part of ε33, 3.7% in e33 and 0.6% in C33.", "In 3 doped hafnias, the standard deviation between two or three quasi-random arrangements was 0 to 2% in the monoclinic phase's mean static permittivity, 1 to 5% in the polar one's, 18 to 39% in the tetragonal one's and 7 to 43% in e33.", "In 5 doped zirconias, the standard deviation between two or three quasi-random arrangements was 0 to 1% in the monoclinic phase's mean static permittivity, 1 to 10% in the polar one's, 2 to 7% in the tetragonal one's and 3 to 32% in e33."], "phases": {"polar orthorhombic (Pca2₁)": {"mean_static_permittivity": {"r²SCAN+rVV10": 19.7, "r²SCAN": 20.2, "PBEsol": 20.9, "LDA": 20.1}, "static_permittivity_normal_to_the_film": {"r²SCAN+rVV10": 21.5, "r²SCAN": 21.9, "PBEsol": 22.4, "LDA": 21.5}, "static_permittivity_11_22_33": {"r²SCAN+rVV10": [17.4, 20.4, 21.5], "r²SCAN": [17.8, 20.9, 21.9], "PBEsol": [22.0, 22.4], "LDA": [17.7, 21.2, 21.5]}, "mean_optical_permittivity": {"r²SCAN+rVV10": 4.68, "r²SCAN": 4.66, "PBEsol": 5.08, "LDA": 5.1}, "e33_C_per_m2": {"r²SCAN+rVV10": -0.84, "r²SCAN": -0.66, "PBEsol": -0.75, "LDA": -0.94}, "e31_C_per_m2": {"r²SCAN+rVV10": -0.69, "r²SCAN": -0.79, "PBEsol": -0.65, "LDA": -0.49}, "e32_C_per_m2": {"r²SCAN+rVV10": -1.46, "r²SCAN": -1.39, "PBEsol": -1.39, "LDA": -1.42}, "e15_C_per_m2": {"r²SCAN+rVV10": 0.01, "r²SCAN": -0.02, "PBEsol": 0.02, "LDA": 0.07}, "e24_C_per_m2": {"r²SCAN+rVV10": 0.74, "r²SCAN": 0.74, "PBEsol": 0.79, "LDA": 0.83}, "d33f_pm_per_V": {"r²SCAN+rVV10": -2.0, "r²SCAN": -1.56, "PBEsol": -1.85, "LDA": -2.21}, "C11_C22_C33_GPa": {"r²SCAN+rVV10": [453, 406, 427], "r²SCAN": [441, 408, 428], "PBEsol": [432, 389, 410], "LDA": [460, 407, 428]}, "C23_C13_C12_GPa": {"r²SCAN+rVV10": [150, 145, 201], "r²SCAN": [149, 139, 194], "PBEsol": [147, 143, 194], "LDA": [156, 158, 212]}, "C44_C55_C66_GPa": {"r²SCAN+rVV10": [96, 97, 142], "r²SCAN": [94, 93, 138], "PBEsol": [88, 90, 133], "LDA": [92, 97, 141]}, "gap_eV": {"r²SCAN+rVV10": 3.8, "r²SCAN": 3.9, "PBEsol": 3.4, "LDA": 3.34, "HSE06": 4.92}, "lattice_constants_A": {"r²SCAN+rVV10": [5.14, 4.934, 5.141], "r²SCAN": [5.156, 4.945, 5.155], "PBEsol": [5.136, 4.932, 5.141], "LDA": [5.09, 4.893, 5.1]}, "what_explains_them_in_r²SCAN+rVV10": {"angles_deg": [89.7, 89.9, 90.0], "volume_per_cation_site_A3": 32.59, "density_g_per_cm3": 10.413, "by_element": {"Y": {"coordination": 6.3, "bond_A": 2.237, "bader_charge_e": 2.23, "mean_born_charge_e": 3.99, "shift_against_O_pm_per_MV_per_cm": 0.94, "shift_against_O_pm_per_percent_of_strain": -1.39}, "Hf": {"coordination": 6.7, "bond_A": 2.114, "bader_charge_e": 2.72, "mean_born_charge_e": 5.17, "shift_against_O_pm_per_MV_per_cm": 0.67, "shift_against_O_pm_per_percent_of_strain": -0.73}, "O": {"coordination": 3.4, "bond_A": 2.117, "bader_charge_e": -1.37, "mean_born_charge_e": -2.59}}, "mean_stress_in_the_plane_GPa": -10.0, "anions'_mean_polar_shift_A": 0.284, "vacancies'_and_guest_anions'_sites": [{"what": "anion vacancy", "bonded_sites": ["Hf", "Hf", "Y"], "nearest_dopant_A": 2.0}], "effective_polar_frequency_per_cm": 323, "ions'_part_of_the_permittivity_33": {"linear": 16.8, "between fields of ±1 MV/cm": 16.8}, "with_the_ions_clamped": {"e33_C_per_m2": 0.62, "C33_GPa": 464}, "ions'_part_of_e33_C_per_m2": {"linear": -1.46, "between strains of ±0.5%": -1.46}}}, "tetragonal (P4₂/nmc)": {"orientation": "It has its fourfold axis in the film's plane.", "mean_static_permittivity": {"r²SCAN+rVV10": 38.3, "r²SCAN": 47.1, "PBEsol": 40.9, "LDA": 34.8}, "static_permittivity_normal_to_the_film": {"r²SCAN+rVV10": 47.9, "r²SCAN": 60.3, "PBEsol": 50.6, "LDA": 41.0}, "static_permittivity's_principal_values": {"r²SCAN+rVV10": [19.9, 40.1, 54.9], "r²SCAN": [19.9, 45.2, 76.4], "PBEsol": [21.4, 43.1, 58.3], "LDA": [21.6, 37.3, 45.6]}, "mean_optical_permittivity": {"r²SCAN+rVV10": 4.73, "r²SCAN": 4.7, "PBEsol": 5.14, "LDA": 5.17}, "gap_eV": {"r²SCAN+rVV10": 4.84, "r²SCAN": 4.89, "PBEsol": 4.24, "LDA": 4.17, "HSE06": 6.01}, "lattice_constants_A": {"r²SCAN+rVV10": [5.14, 4.934, 5.113], "r²SCAN": [5.156, 4.945, 5.127], "PBEsol": [5.136, 4.932, 5.11], "LDA": [5.09, 4.893, 5.065]}, "share_of_Hf_and_Zr_with_eight_bonds_of_those_that_vacancies_allow": {"r²SCAN+rVV10": 0.99, "r²SCAN": 0.99, "PBEsol": 0.99, "LDA": 0.99}, "what_explains_them_in_r²SCAN+rVV10": {"angles_deg": [90.5, 89.9, 90.0], "volume_per_cation_site_A3": 32.41, "density_g_per_cm3": 10.47, "by_element": {"Y": {"coordination": 7.8, "bond_A": 2.299, "bader_charge_e": 2.26, "mean_born_charge_e": 3.98, "shift_against_O_pm_per_MV_per_cm": 1.44}, "Hf": {"coordination": 6.8, "bond_A": 2.132, "bader_charge_e": 2.73, "mean_born_charge_e": 5.26, "shift_against_O_pm_per_MV_per_cm": 1.69}, "O": {"coordination": 3.5, "bond_A": 2.142, "bader_charge_e": -1.37, "mean_born_charge_e": -2.63}}, "mean_stress_in_the_plane_GPa": -7.6, "anions'_mean_tetragonal_shift_along_a_b_c_A": [0.2, 0.0, 0.08], "vacancies'_and_guest_anions'_sites": [{"what": "anion vacancy", "bonded_sites": ["Hf", "Hf", "Hf", "Hf"], "nearest_dopant_A": 4.0}], "effective_polar_frequency_per_cm": 217, "ions'_part_of_the_permittivity_33": {"linear": 43.0, "between fields of ±1 MV/cm": 43.8}}}, "monoclinic (P2₁/c)": {"orientation": "It has its long axis (when stress-free) along the film's normal and its twofold axis in the film's plane.", "mean_static_permittivity": {"r²SCAN+rVV10": 16.4, "r²SCAN": 16.7, "PBEsol": 17.2, "LDA": 16.5}, "static_permittivity_normal_to_the_film": {"r²SCAN+rVV10": 14.4, "r²SCAN": 14.7, "PBEsol": 15.0, "LDA": 14.3}, "static_permittivity's_principal_values": {"r²SCAN+rVV10": [14.0, 17.2, 18.0], "r²SCAN": [14.2, 17.6, 18.3], "PBEsol": [14.6, 18.1, 19.0], "LDA": [14.0, 17.3, 18.3]}, "mean_optical_permittivity": {"r²SCAN+rVV10": 4.56, "r²SCAN": 4.52, "PBEsol": 4.93, "LDA": 4.96}, "gap_eV": {"r²SCAN+rVV10": 4.01, "r²SCAN": 4.1, "PBEsol": 3.58, "LDA": 3.5, "HSE06": 5.14}, "lattice_constants_A": {"r²SCAN+rVV10": [5.14, 4.934, 5.347], "r²SCAN": [5.156, 4.945, 5.378], "PBEsol": [5.136, 4.932, 5.363], "LDA": [5.09, 4.893, 5.307]}, "what_explains_them_in_r²SCAN+rVV10": {"angles_deg": [97.9, 90.0, 90.0], "volume_per_cation_site_A3": 33.57, "density_g_per_cm3": 10.109, "by_element": {"Y": {"coordination": 6.2, "bond_A": 2.216, "bader_charge_e": 2.22, "mean_born_charge_e": 3.95, "shift_against_O_pm_per_MV_per_cm": 0.45}, "Hf": {"coordination": 6.6, "bond_A": 2.106, "bader_charge_e": 2.71, "mean_born_charge_e": 5.11, "shift_against_O_pm_per_MV_per_cm": 0.4}, "O": {"coordination": 3.4, "bond_A": 2.111, "bader_charge_e": -1.36, "mean_born_charge_e": -2.56}}, "mean_stress_in_the_plane_GPa": -9.9, "vacancies'_and_guest_anions'_sites": [{"what": "anion vacancy", "bonded_sites": ["Hf", "Hf", "Y"], "nearest_dopant_A": 2.0}], "effective_polar_frequency_per_cm": 360, "ions'_part_of_the_permittivity_33": {"linear": 10.0, "between fields of ±1 MV/cm": 10.0}}}}, "changes": {"from": "HfO2 with Y on 6.25% of the cation sites and compensating vacancies on 1.56% of the O sites, as a (001) film at 0% biaxial strain", "the polar phase's static permittivity normal to the film": {"r²SCAN+rVV10": -0.5, "r²SCAN": -0.8, "PBEsol": -0.6, "LDA": -0.2, "methods_agree_on_the_sign": "too close to tell"}, "the polar phase's e33, in C/m²": {"r²SCAN+rVV10": 0.5, "r²SCAN": 0.55, "PBEsol": 0.51, "LDA": 0.46, "methods_agree_on_the_sign": "yes"}, "the polar phase's d33 with its plane clamped, in pm/V": {"r²SCAN+rVV10": 1.42, "r²SCAN": 1.52, "PBEsol": 1.5, "LDA": 1.38, "methods_agree_on_the_sign": "yes"}, "the tetragonal phase's static permittivity normal to the film, with its fourfold axis in the film's plane": {"r²SCAN+rVV10": -0.1, "LDA": 4.0, "methods_agree_on_the_sign": "too close to tell", "note": "In at least one method the other case's tetragonal cell is far from its pure phase."}, "the monoclinic phase's static permittivity normal to the film, with its long axis (when stress-free) along the film's normal and its twofold axis in the film's plane": {"r²SCAN+rVV10": -0.3, "r²SCAN": -0.4, "PBEsol": -0.3, "LDA": -0.3, "methods_agree_on_the_sign": "yes"}}, "r²SCAN+rVV10_structure_of_the_polar_phase": {"cell_A": [[10.279, 0.0, 0.0], [0.0, 9.867, 0.0], [0.014, 0.06, 10.283]], "fractional_positions": {"Y": "0.9874 0.9955 0.9958; 0.7639 0.4896 0.7421", "Hf": "0.9835 0.9898 0.5018; 0.0184 0.7565 0.7500; 0.0193 0.7595 0.2500; 0.9832 0.4895 0.9996; 0.9848 0.4887 0.4970; 0.0158 0.2596 0.7500; 0.0185 0.2610 0.2511; 0.7648 0.9849 0.7466; 0.7690 0.9935 0.2537; 0.7396 0.7681 0.0176; 0.7344 0.7602 0.4967; 0.7677 0.4902 0.2509; 0.7338 0.2592 0.0027; 0.7340 0.2560 0.4984; 0.4836 0.9913 0.9966; 0.4821 0.9930 0.4966; 0.4986 0.7646 0.7411; 0.5151 0.7599 0.2485; 0.4859 0.4889 0.0038; 0.4861 0.4867 0.5031; 0.5175 0.2561 0.7521; 0.5171 0.2595 0.2506; 0.2604 0.9924 0.7497; 0.2664 0.9912 0.2482; 0.2335 0.7577 0.0001; 0.2312 0.7582 0.4979; 0.2694 0.4871 0.7511; 0.2689 0.4905 0.2523; 0.2325 0.2627 0.0044; 0.2334 0.2587 0.5004", "O": "0.8598 0.8435 0.8723; 0.8791 0.8459 0.6249; 0.8720 0.8522 0.3772; 0.8773 0.8497 0.1339; 0.9329 0.5917 0.8225; 0.8194 0.5873 0.5493; 0.9386 0.5847 0.3105; 0.8109 0.5856 0.0604; 0.8749 0.3419 0.8784; 0.8822 0.3491 0.6216; 0.8694 0.3522 0.3747; 0.8810 0.3559 0.1272; 0.9324 0.0821 0.7953; 0.8102 0.0799 0.5620; 0.9360 0.0892 0.3212; 0.8103 0.0923 0.0782; 0.6181 0.8619 0.8720; 0.6255 0.8927 0.6238; 0.6178 0.8949 0.3750; 0.6297 0.9030 0.1264; 0.5814 0.6475 0.5929; 0.6859 0.6643 0.3151; 0.5696 0.6610 0.0685; 0.6173 0.3920 0.8782; 0.6266 0.3837 0.6201; 0.6207 0.3981 0.3746; 0.6313 0.3962 0.1273; 0.6798 0.1486 0.8277; 0.5655 0.1557 0.5713; 0.6825 0.1617 0.3206; 0.5606 0.1630 0.0685; 0.3642 0.8543 0.8723; 0.3759 0.8553 0.6197; 0.3679 0.8523 0.3720; 0.3846 0.8534 0.1211; 0.4503 0.5879 0.8224; 0.3247 0.5931 0.5746; 0.4370 0.5898 0.3243; 0.3191 0.5892 0.0715; 0.3705 0.3524 0.8759; 0.3813 0.3510 0.6264; 0.3719 0.3531 0.3777; 0.3802 0.3526 0.1278; 0.4347 0.0820 0.8142; 0.3140 0.0883 0.5683; 0.4352 0.0878 0.3176; 0.3163 0.0863 0.0647; 0.1218 0.8880 0.8683; 0.1299 0.8959 0.6223; 0.1194 0.8975 0.3752; 0.1379 0.8900 0.1284; 0.1900 0.6569 0.8174; 0.0684 0.6582 0.5692; 0.1858 0.6600 0.3209; 0.0635 0.6631 0.0657; 0.1214 0.3976 0.8762; 0.1334 0.3969 0.6270; 0.1222 0.3968 0.3758; 0.1323 0.4050 0.1274; 0.1806 0.1587 0.8259; 0.0653 0.1626 0.5664; 0.1877 0.1624 0.3194; 0.0705 0.1722 0.0781"}}, "run_times": ["one phase's search with PET-MAD, and its r²SCAN+rVV10 relaxations in our DFT code, 3 runs (95 atoms): 756 to 1,658 s each on 4 vCPUs (AMD EPYC).", "one phase's search with PET-MAD, and its r²SCAN+rVV10 relaxations in our DFT code, 3 runs (95 atoms): 1,033 to 1,772 s each on 8 vCPUs (AMD EPYC).", "one phase's r²SCAN+rVV10 relaxations in our DFT code as a clamped film, with starts and steps from PET-MAD, 3 runs (95 atoms): 222 to 732 s each on 8 vCPUs (Intel Xeon).", "r²SCAN+rVV10 relaxations and responses to fields and strains, for 3 phases, in our DFT code (95 atoms): 4,652 s on 16 vCPUs (AMD EPYC).", "the phases relaxed again in r²SCAN, in our DFT code, with steps from PET-MAD (95 atoms): 329 s on 8 vCPUs (Intel Xeon).", "r²SCAN relaxations and responses to fields and strains, for 3 phases, in our DFT code (95 atoms): 1,944 s on 16 vCPUs (AMD EPYC).", "the phases relaxed again in PBEsol, in our DFT code, with steps from PET-MAD (95 atoms): 141 s on 8 vCPUs (Intel Xeon).", "PBEsol relaxations and responses to fields and strains, for 3 phases, in our DFT code (95 atoms): 2,413 s on 16 vCPUs (Intel Xeon).", "the phases relaxed again in LDA, in our DFT code, with steps from PET-MAD (95 atoms): 135 s on 8 vCPUs (AMD EPYC).", "LDA relaxations and responses to fields and strains, for 3 phases, in our DFT code (95 atoms): 1,569 s on 16 vCPUs (AMD EPYC).", "HSE06 single points in our DFT code, with a search for lower electronic states (95 atoms): 32 s on one H100."]}